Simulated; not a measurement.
{"formula": "SmSI", "space_group": "R-3m", "property": "phonon spectrum", "method": {"name": "harmonic phonons by finite displacements in r²SCAN+rVV10", "program": "Our DFT code for the forces and phonopy 4.13 for the interpolation, with our own scripts for the force constants and sums", "known_error": "In our tests of r²SCAN on insulators without moments, the highest optical frequency at Γ, without any longitudinal shift, was typically 1.3% from the measured one (91 crystals) and the entropy at 298 K 1.2% (62), with nine in ten within about 6 and 4%, but one soft polar mode was 30% too low."}, "notes": ["The force constants are from frozen waves at 8 distinct wavevectors, on a superlattice that is at least 18 Å across.", "The LO–TO splitting is from Born charges and ε∞ found by perturbation theory in our DFT code with r²SCAN.", "The optical frequencies at Γ are without the shift of the longitudinal modes.", "The sums over the modes are given whether or not the crystal survives to each temperature, and leave out anharmonicity and thermal expansion.", "The sums also lack the part of the 4f electrons that are held in the core.", "An instability between the calculated wavevectors could be missed, as could a weak one to a uniform strain.", "The Debye temperature is that of a Debye spectrum with the same mean frequency, and can lie far from the usual one, which rests on the sound waves.", "The dispersion's lines are in the reciprocal axes of the conventional cell, and run from Γ up to the wave that doubles the primitive cell. A point with * is interpolated, which is least sure for the lowest branches, and can make a real mode imaginary. At ζ = 0 the longitudinal modes have their shift for that direction.", "Wavevectors q are in the reciprocal axes of the conventional cell.", "Our tests of these vibrations against measurement had no crystal with a partly filled 4f shell in the core.", "The values leave out spin–orbit coupling.", "The remaining notes are on the crystal's structure and ground state.", "Sm is calculated as trivalent, with its 4f electrons held in the core, so their moment and levels are left out. Its PAW file is pslibrary's, regenerated with an added f projector that was set by agreement with VASP.", "Sm's empty 4f level may really lie below the conduction band, and narrow the gap.", "The gap in r²SCAN+rVV10 is usually too narrow, unless a real 4f level lies inside it.", "With spin–orbit coupling a gap in r²SCAN+rVV10 is usually too narrow, so it needn't be nearer the real one than the gap without.", "The ground state's values with spin–orbit coupling are our DFT code's without it, plus the changes that VASP finds in r²SCAN, since our DFT code can't add it with our PAW files that hold 4f electrons in the core."], "caution": "The crystal's structure or ground state is in some doubt; see the notes after the results.", "values": {"has_imaginary_modes": false, "highest_frequency_cm-1": 311, "optical_frequencies_at_gamma_cm-1": [49, 49, 75, 78, 78, 87, 87, 114, 146, 254, 256, 256, 262, 283, 283], "highest_longitudinal_frequency_at_gamma_cm-1": 311, "frequencies_at_zone_boundary_cm-1": {"q = (0, 0, 3/2)": [14, 14, 25, 45, 45, 68, 80, 80, 86, 86, 123, 145, 254, 256, 256, 282, 282, 286], "q = (0, 1/2, 1)": [53, 56, 65, 66, 66, 81, 84, 84, 92, 97, 141, 155, 217, 221, 240, 289, 292, 307], "q = (1/2, 0, 1/2)": [53, 57, 62, 64, 69, 82, 83, 84, 89, 100, 141, 154, 217, 221, 240, 289, 292, 307]}, "dispersion_cm-1": {"(ζ, 0, 0)": {"ζ = 0": [0, 0, 0, 49, 49, 75, 78, 87, 87, 92, 114, 146, 254, 256, 262, 283, 283, 311], "ζ = 3/8*": [46, 50, 61, 62, 72, 78, 79, 84, 94, 106, 133, 146, 218, 228, 241, 288, 294, 308], "ζ = 3/4": [32, 33, 56, 56, 69, 72, 75, 85, 99, 106, 122, 137, 227, 239, 247, 286, 300, 306], "ζ = 9/8*": [20, 20, 33, 49, 57, 67, 79, 85, 92, 94, 121, 138, 246, 251, 254, 284, 287, 305], "ζ = 3/2": [53, 56, 65, 66, 66, 81, 84, 84, 92, 97, 141, 155, 217, 221, 240, 289, 292, 307]}, "(ζ, ζ, 0)": {"ζ = 0": [0, 0, 0, 49, 49, 75, 78, 87, 87, 92, 114, 146, 254, 256, 262, 283, 283, 311], "ζ = 1/6*": [38, 43, 61, 61, 69, 72, 75, 87, 99, 114, 124, 132, 223, 235, 246, 285, 301, 306], "ζ = 1/4": [54, 63, 64, 68, 77, 81, 81, 87, 94, 108, 134, 138, 216, 222, 238, 290, 301, 301], "ζ = 1/3*": [60, 62, 69, 69, 82, 86, 86, 87, 92, 108, 136, 136, 217, 217, 233, 294, 299, 299], "ζ = 1/2": [53, 56, 65, 66, 66, 81, 84, 84, 92, 97, 141, 155, 217, 221, 240, 289, 292, 307]}, "(0, 0, ζ)": {"ζ = 0": [0, 0, 0, 49, 49, 75, 78, 78, 87, 87, 120, 146, 254, 256, 256, 283, 283, 286], "ζ = 3/8*": [5, 5, 9, 48, 48, 74, 78, 78, 87, 87, 121, 146, 254, 256, 256, 283, 283, 286], "ζ = 3/4*": [9, 9, 17, 47, 47, 72, 79, 79, 86, 86, 122, 145, 254, 256, 256, 283, 283, 286], "ζ = 9/8*": [13, 13, 22, 46, 46, 69, 79, 79, 86, 86, 123, 145, 254, 256, 256, 282, 282, 286], "ζ = 3/2": [14, 14, 25, 45, 45, 68, 80, 80, 86, 86, 123, 145, 254, 256, 256, 282, 282, 286]}}, "density_of_states": {"bin_width_cm-1": 20, "percent_of_modes": [1, 3, 10, 20, 17, 5, 8, 3, 0, 0, 4, 8, 5, 0, 10, 6]}, "mean_frequency_cm-1": 143, "mean_frequency_by_element_cm-1": {"Sm": 107, "S": 249, "I": 74}, "debye_temperature_of_the_mean_frequency_K": 275, "widest_gap_cm-1": 61, "branch_groups": [{"branches": 12, "range_cm-1": [0, 155], "kinetic_energy_percent": {"I": 50, "Sm": 46}}, {"branches": 6, "range_cm-1": [216, 311], "kinetic_energy_percent": {"S": 92}}], "zero_point_energy_meV_per_atom": 26.6, "vibrational_free_energy_meV_per_atom": {"50 K": 25, "100 K": 19, "200 K": -6, "298 K": -43, "600 K": -198, "1000 K": -464}, "vibrational_entropy_J_per_K_mol_atoms": {"50 K": 7.2, "100 K": 17.0, "200 K": 31.0, "298 K": 40.2, "600 K": 57.2, "1000 K": 69.8}, "isochoric_heat_capacity_J_per_K_mol_atoms": {"50 K": 10.9, "100 K": 17.5, "200 K": 22.3, "298 K": 23.6, "600 K": 24.6, "1000 K": 24.8}, "isochoric_specific_heat_at_298_K_J_per_g_K": 0.229, "mean_on_site_force_constant_N_per_m": {"Sm": 130, "S": 124, "I": 46}, "rms_displacement_along_one_axis_at_298_K_Å": {"Sm": 0.111, "S": 0.113, "I": 0.13}, "rms_displacement_along_one_axis_at_0_K_Å": {"Sm": 0.038, "S": 0.051, "I": 0.045}, "rms_displacement_by_axis_at_298_K_Å": {"Sm": {"c": 0.119, "perpendicular to c": 0.108}, "S": {"c": 0.12, "perpendicular to c": 0.11}, "I": {"c": 0.118, "perpendicular to c": 0.135}}}, "structure": {"cell": {"a": 4.552, "c": 32.735}, "sites": [["Sm", "6c", 0, 0, 0.1119], ["S", "6c", 0, 0, 0.1982], ["I", "6c", 0, 0, 0.3842]], "relaxed_in": "r²SCAN+rVV10", "starting_structure": "a measured one from the Crystallography Open Database"}, "ground_state": {"method": "r²SCAN+rVV10", "program": "our DFT code", "energy_above_hull_meV_per_atom": 0, "magnetic_order_without_4f_moments": "none"}, "notes_on_the_results": {"notes": ["The zone's boundary is listed only where a wave doubles the cell. The softest mode there has 52% of its kinetic energy on Sm, 37% on I and 11% on S, and moves the atoms mostly perpendicular to c.", "The remaining notes are on the crystal's structure and ground state.", "The ground state's band edges weren't searched for again with spin–orbit coupling, so its gap with that may be too wide."]}, "run_times": {"this_property": ["Our DFT code, r²SCAN+rVV10 single point, 7 runs (6 atoms, 128 k-points): 11 to 31 s each on 4 vCPUs (AMD EPYC), summing to 3.0 min.", "Our DFT code, r²SCAN+rVV10 single point, 37 runs: from 12 s (12 atoms, 64 k-points) to 47 s (24 atoms, 32 k-points) on 16 vCPUs (AMD EPYC), summing to 18 min.", "Our DFT code, r²SCAN DFPT permittivity and Born charges with their ground state (6 atoms, 50 k-points, 72-point k-mesh for the field's response in a reduced basis, 560-point k-mesh for the sum of the electric susceptibility): 2.6 min on 4 vCPUs (AMD EPYC).", "phonopy, phonon spectrum and thermal properties from given force constants (6 atoms): 3 s on 4 vCPUs (AMD EPYC).", "phonopy, phonon density of states from given force constants (6 atoms): 2 s on 4 vCPUs (AMD EPYC).", "phonopy, phonon dispersion from given force constants (6 atoms): 2 s on 4 vCPUs (AMD EPYC).", "Together these used 5.1 vCPU-hours."]}}